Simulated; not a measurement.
{"formula": "BaS", "space_group": "Fm-3m", "property": "the gap and the moments in HISS, a hybrid with two range separations", "method": {"name": "a middle-range hybrid, starting from the crystal as relaxed in r²SCAN+rVV10", "program": "dft", "run_in": "HISS", "in_general": "HISS has exact exchange only at middle range (Lucero et al., 2012). Spin–orbit coupling and zero-point motion are left out. Allowing for those, in our tests it usually beat HSE06 in main-group semiconductors above 1.5 eV (tetrahedral ones mostly within 0.3), copper and silver halides, and wide-gap ionic crystals, though there it stays too narrow. Narrower gaps were too wide, and transition-metal oxides' by up to 3 eV. The DFT code gives the levels and the moments, and our own scripts find the band edges among them.", "caveats": ["The authors of HISS fitted its three parameters partly to the band gaps of a small set of solids, and this crystal may have been among them."]}, "notes": ["The DFT code calculated the crystal as relaxed in r²SCAN+rVV10, with no atom moved, in HISS, which has exact exchange only at middle range, on PBE: at most 36%, where two electrons are 0.8 Å apart, and none where they meet or are far apart."], "values": {"band_gap_by_HISS_in_eV": 3.47, "excess_of_the_least_direct_gap_over_the_band_gap_by_HISS_in_eV": 0.13}, "structure": {"cell": {"a": 6.392}, "sites": [["Ba", "4a", 0, 0, 0], ["S", "4b", 0.5, 0.5, 0.5]], "relaxed_in": "r²SCAN+rVV10", "starting_structure": "a measured one from the Crystallography Open Database"}, "notes_on_the_results": {"notes": ["Band gap (HISS): 3.47 eV, indirect, from Γ to X. The least direct gap is 3.61 eV, at X. r²SCAN+rVV10's own gap is 2.50 eV, and its least direct gap is 2.61 eV."]}, "run_times": {"this_calculation": ["HISS single point with band energies (2 atoms, 5×5×5 k-mesh, bands at 3 k-points): 8 s on 16 vCPUs (Intel Xeon)."]}}